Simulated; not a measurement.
{"formula": "ScGaAl", "space_group": "Immm", "property": "Bader charges", "method": {"name": "r²SCAN, with Bader's analysis of the density", "program": "our DFT code", "known_error": "In our tests on over 100 crystals, our DFT code's and VASP's mean charges of an element differed by 0.01 e in the median, and by about 0.3 e at most, in perchlorates, where our DFT code's match a calculation with all the electrons."}, "notes": ["A Bader charge is not an oxidation state: in a salt it's usually smaller, and in an alloy it also counts how the atoms share the space.", "Our own script averages the atoms' charges, and gives any maximum of the density on a bond between two like atoms of a non-metal or metalloid to those atoms.", "Electrons between the atoms, as in an electride, count as an atom's unless the density has a maximum there."], "structure": {"cell": {"a": 4.346, "b": 6.464, "c": 7.581}, "sites": [["Sc", "4g", 0, 0.2518, 0], ["Ga", "4i", 0, 0, 0.334], ["Al", "4j", 0.5, 0, 0.1678]], "relaxed_in": "r²SCAN", "starting_structure": "a calculated one from the Alexandria database"}, "values": {"mean_charges_e": {"Sc": 1.37, "Ga": -1.6, "Al": 0.23}, "mean_basin_volumes_Å3": {"Sc": 12.1, "Ga": 24.9, "Al": 16.3}}, "ground_state": {"method": "r²SCAN", "program": "our DFT code", "energy_above_hull_meV_per_atom": 26, "magnetic_order": "none"}, "notes_on_the_results": {"notes": ["The remaining notes are on the crystal's structure and ground state.", "Another structure of this formula, one from Alexandria in space group Pnma, lies 22 meV per atom below the crystal."]}, "run_times": {"this_property": ["Our DFT code, r²SCAN single point with Bader charges (6 atoms, 864 k-points): 34 s on 4 vCPUs (Intel Xeon)."]}}